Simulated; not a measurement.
{"formula": "WO3", "space_group": "P2_1/c", "property": "point defect", "of": {"defect": "Cl on O's site", "site": ["O", "4e", 0.2482, 0.1849, 0.4941]}, "method": {"name": "r²SCAN supercell at one k-point, searched from several starting structures in PBEsol, relaxed in VASP, given its energies by single points in our DFT code, corrected for its size, and set against HSE06's band edges, with VASP's changes of energy in a larger supercell of 160 atoms", "program": "VASP 6.6.1 for the supercells' structures, with our DFT code for their energies, our DFT code for the band edges and the permittivity, and pydefect 0.10.1 for the correction", "known_error": "Twenty donors' levels were 0.15 eV from measured ones on average, but the seven deeper than 0.1 eV were 0.4 off and the worst 1.4; formation energies were 0.5 eV off for Schottky and Frenkel pairs, nearly all in halides, and a like calculation of neutral oxygen vacancies was 0.8 eV off; those tests had no larger supercell. All those tests but the oxygen vacancies' had VASP's energies for the supercells, and not our DFT code's. The cells weren't relaxed again in our DFT code, which would usually change the energies only slightly."}, "notes": ["Only the nearest neighbours are listed, so longer bonds may be left out. An element's sites are numbered in the order in which the structure lists them. In such a compound of W, HSE06's gap may be too wide as well as too narrow, and the levels' depths err with it. The edges' error also passes into the formation energies of charged states, and of those with a shallow or localised carrier.", "The remaining notes are on the crystal's structure and ground state.", "The gap in r²SCAN is typically 20 to 30% too narrow, by our tests."], "structure": {"cell": {"a": 5.285, "b": 5.193, "c": 7.742, "beta": 91.37}, "sites": [["W", "4e", 0.2458, 0.2351, 0.2139], ["O", "4e", 0.0395, 0.5372, 0.2827], ["O", "4e", 0.2482, 0.1849, 0.4941], ["O", "4e", 0.4687, 0.5315, 0.7173]], "relaxed_in": "r²SCAN", "starting_structure": "a calculated one from the Materials Project"}, "values": {"host_band_gap_eV": 3.09, "stable_charges": [1, 0], "further_charges_may_be_stable": true, "transition_levels": [{"charges": "+1/0", "above_valence_band_eV": 3.07, "below_conduction_band_eV": 0.02, "kind": "shallow donor"}], "formation_energy_with_fermi_level_at_valence_band_top_eV": {"+1": -1.63, "0": 1.44}, "formation_energy_with_fermi_level_in_mid_gap_eV": -0.09, "growth_for_these_energies": {"favours_the_defect": "most", "chemical_potentials_from_elements_at_0_K_eV": {"Cl": -1.2, "O": -2.3}, "in_equilibrium_with": ["Cl₂ gas at 1000 K and 1 bar", "solid W₉O₂₆ (structure by analogy)"]}}, "ground_state": {"method": "r²SCAN", "program": "our DFT code", "energy_above_hull_meV_per_atom": 0, "magnetic_order": "none"}, "notes_on_the_results": {"notes": ["Charges from +1 to −1 were calculated, in a supercell of 64 atoms whose images lie 10.4 Å apart. There, at one mean-value k-point, away from Γ, VASP relaxed 25 defect structures with PBEsol, and then, with r²SCAN, the best at each charge that the defect held. A relaxation stops, often at its first step in the second functional, once it is predicted to gain under 4 meV more in the first or 8 meV in the second, and that gain is counted. One that runs out of steps may have up to 50 meV left. The size correction (after Kumagai and Oba) uses a static permittivity of 10 to 60 by axis. Each of three sites of O had its own search through the charges. The numbers here are for the site O2, on which the defect costs least in r²SCAN, to within 0.05 eV, at a charge of +1.", "Aligned by the mean electrostatic potential, HSE06's valence-band top lies 0.68 eV below r²SCAN's, and its conduction-band bottom 0.28 eV above r²SCAN's, whose gap is 2.12 eV with the supercell's settings. These values leave out spin–orbit coupling, which narrows the ground state's gap by 0.02 eV. Unless it is said below, a deep level stays put while those edges move, so its depth changes by that edge's shift.", "The formation energies and levels are from single points in our DFT code with r²SCAN, at the same k-point, on the structures that VASP relaxed: the perfect cell's and the defect's at a charge of +1. The elements' energies are our DFT code's too, as the chemical potentials are. The structures, the spins, the orbitals that decide which states count, the band masses and the changes in the larger supercell are VASP's. So are r²SCAN's own gap and band edges above. Any other structure's energy is VASP's, plus the two codes' difference at the nearest of those charges.", "With r²SCAN, VASP also relaxed the states that are stable or nearly so in a larger supercell, of 160 atoms whose images lie 13.9 Å apart, and corrected them likewise. That changed their energies by +0.21 eV at +1. The results include those changes, while the structures and any other state's energy are the first cell's. Counting from the valence-band top, the first cell alone gave (+1/0) shallow, about 0.016 eV from the conduction-band bottom by a hydrogen-like model. A still larger cell might move the formation energy by up to as much again, either way.", "The level (+1/0) is shallow: no deeper state of its electron was found by a search that began in PBEsol, and a hydrogen-like model with a calculated band mass of 0.94 free-electron masses binds it by roughly 0.016 eV.", "At a charge of +1, it has 2 W at 2.37 to 2.54 Å and 4 O at 2.78 to 2.84 Å, where O had 2 W at 1.75 to 2.18 Å and 4 O at 2.71 to 2.78 Å, and lies 0.6 Å off the site.", "At a charge of −1 each of the search's usual starting structures that settled in PBEsol, on this site and two others, left the extra electrons in its conduction band, which lies too low, or just below it, in an orbital that reaches far from the defect. In the perfect supercell, the best of nine other k-points puts the lowest empty level 0.32 eV higher than the usual one does. So twelve distorted starting structures were relaxed again at that k-point, whose total energies can't be set against the usual one's. None on this site gave a settled structure with those electrons localised below the usual k-point's conduction band. A DX centre isn't ruled out.", "The levels on the other sites are only for information, and are from r²SCAN's energies in the first supercell, counted from HSE06's valence-band top. On O1 it costs 0.28 eV more in mid-gap, and has (+1/0) shallow, about 0.016 eV from the conduction-band bottom by a hydrogen-like model. On O3 it costs 0.47 eV more in mid-gap, and has (+1/0) shallow, about 0.016 eV from the conduction-band bottom by a hydrogen-like model.", "Cl₂ and O₂ are taken as no richer than at 1000 K and 1 bar, and all else is at 0 K. With the Fermi level less than 1.63 eV above the valence-band top its energy is below zero, so it would form until it had pushed the Fermi level back."]}, "run_times": {"this_property": ["Our DFT code, r²SCAN single point, 3 runs: from 5 s (16 atoms, 48 k-points) to 18 s (64 atoms, 1 k-point, charged cell) on 4 vCPUs, summing to 40 s.", "Our DFT code, HSE06 single point with band energies (16 atoms, 48 k-points, bands at 4 k-points): 72 s on 16 vCPUs (Intel Xeon).", "Our DFT code, r²SCAN single point with band energies (16 atoms, 96 k-points, bands at 4 k-points): 7 s on 4 vCPUs (AMD EPYC).", "Our DFT code, r²SCAN DFPT Γ-point phonons, permittivity and Born charges with their ground state (16 atoms, 72 k-points, further k-points of its own for the field's response): 84 s on 16 vCPUs (Intel Xeon).", "pydefect, finite-size charge corrections, 26 runs: 1 to 2 s each on 4 vCPUs (AMD EPYC), summing to 51 s.", "Its runs, timed or not, include those on the perfect crystal, and any on an element, but not those behind its hull of competing phases."]}}